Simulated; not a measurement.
{"formula": "PbZnO2", "space_group": "Pmn2_1", "property": "orbital make-up of the electronic states", "method": {"name": "r²SCAN+rVV10, with Löwdin's projections of the states", "program": "our DFT code", "known_error": "In our tests on 61 crystals, our DFT code and VASP agreed within 0.05 eV on a centre and 1 point on a share nine times in ten, but another choice of orbitals often changes a share by 10 to 60% of itself, and typically moves a centre by 0.1 eV, or by 0.3 for an early metal's d and 0.7 for a metal's p."}, "notes": ["Our DFT code projects the states on free atoms' orbitals, made orthogonal by Löwdin's method, and our own script averages over energy, so counts and shares are approximate.", "A shell's centre is the mean energy of the middle 80% of its filled states, over all its element's atoms, and its marks are the means around their 10% and 90% points. Its count includes its share of the bonds, so a formally empty shell has one too.", "What a shell has below the lowest energy that is counted, as in the 2s bands of N, O and F, is left out, so its count can be short.", "In our tests against measurement (in arXiv:1505.05245 and arXiv:2007.11150), r²SCAN put the d states of Zn and Cd 1.6 to 3.2 eV too high.", "Energies are from the valence-band top, and states are counted down to −12 eV, or −17 for Pb 6s and Zn 3d. A shell may have gaps between its marks, so its centre is a mean and needn't be a level. Weight in a distant band can pull a mark far out, and the centre too.", "The shares of the highest filled and the lowest empty state are means over any states that are degenerate with them. Those within 0.3 eV can differ, since a flatter band nearby can outweigh that state.", "The rest of the states lies in shells that aren't named, such as most elements' outer s, or in no orbital, as between the atoms. Most metals' empty p shells aren't projected on, so their neighbours' counts and shares take in part of that weight.", "These states are calculated without spin–orbit coupling, which would split Pb 6p.", "The remaining notes are on the crystal's structure and ground state.", "The gap in r²SCAN+rVV10 is typically 20 to 30% too narrow, by our tests.", "With spin–orbit coupling a gap in r²SCAN+rVV10 is usually too narrow, so it needn't be nearer the real one than the gap without."], "structure": {"cell": {"a": 3.423, "b": 9.233, "c": 4.001}, "sites": [["Pb", "2a", 0, 0.1706, 0], ["Zn", "2a", 0, 0.5864, 0.0554], ["O", "2a", 0, 0.4037, 0.8125], ["O", "2a", 0, 0.7727, 0.8353]], "relaxed_in": "r²SCAN+rVV10", "starting_structure": "a calculated one from the Alexandria database"}, "values": {"filled_shells": {"Pb 6s": {"electrons_per_atom": 1.7, "centre_eV": -5.87, "lower_mark_eV": -7.6, "upper_mark_eV": -0.6}, "Pb 6p": {"electrons_per_atom": 1.2, "centre_eV": -2.63, "lower_mark_eV": -6.0, "upper_mark_eV": -0.5}, "Zn 3d": {"electrons_per_atom": 9.9, "centre_eV": -4.73, "lower_mark_eV": -5.7, "upper_mark_eV": -2.4}, "O 2p": {"electrons_per_atom": 5.1, "centre_eV": -2.65, "lower_mark_eV": -6.0, "upper_mark_eV": -0.6}}, "shares_within_0.3_eV_of_the_valence_band_top_percent": {"O 2p": 67, "Pb 6s": 12, "Zn 3d": 11, "Pb 6p": 8, "the rest": 3}, "shares_within_0.3_eV_of_the_conduction_band_bottom_percent": {"Pb 6p": 62, "O 2p": 17, "Pb 6s": 2, "Zn 3d": 1, "the rest": 19}, "shares_of_the_highest_filled_state_percent": {"O 2p": 70, "Zn 3d": 12, "Pb 6s": 10, "Pb 6p": 4, "the rest": 3}, "shares_of_the_lowest_empty_state_percent": {"Pb 6p": 63, "O 2p": 17, "Pb 6s": 1, "Zn 3d": 1, "the rest": 18}}, "ground_state": {"method": "r²SCAN+rVV10", "program": "our DFT code", "energy_above_hull_meV_per_atom": 61, "magnetic_order": "none"}, "run_times": {"this_property": ["Our DFT code, r²SCAN+rVV10 single point with density of states (8 atoms, 144 k-points, 1,344-point k-mesh for the density of states): 29 s on 16 vCPUs (Intel Xeon)."]}}